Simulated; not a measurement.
{"material": "amorphous Ti₇₅Ta₂₅ oxide", "family": "optical oxide films and glasses", "design": {"base": "Ti", "second": "Ta", "second_percent": 25, "third": null, "third_percent": 0, "fourth": null, "fourth_percent": 0}, "nominal_atomic_percent": {"O": 68.0, "Ta": 8.0, "Ti": 24.0}, "method": "One cell of this glass, which learned potentials quenched from the melt and DFT then relaxed. One cell's values scatter about the glass's. Springs kept the hot anions from pairing. So fast a quench leaves more disorder than a real glass has, and the composition may really crystallise or unmix. VASP then calculated the cells in r²SCAN+rVV10 at one k-point, without spin. A learned potential proposes how the ions follow a strain or a field, and directions in which it slides are pinned. That can leave one cell's modulus a fifth too high. The moduli are Voigt's averages, an upper bound. Neighbours are counted within 1.32 times the cation's usual distance to its three nearest anions, and their means are over the cations. The mean bond length averages each kind of bond's median. The formation energy is from the elements' crystals and molecules, with no correction. The electrons' responses are plain r²SCAN's. The spectrum is of independent electrons on a finer mesh, with the empty bands raised by HSE06's shift. Tauc's line is fitted where α is 30,000 to 200,000 per cm, and no gap is given where it ends well below the cells' lowest transitions. The index is at 633 nm, from ε∞ in a finite field, with that spectrum's dispersion.", "check_against_measurements": {"summary": "Against measurements on dense films and bulk glasses of oxides and oxynitrides, this method's mean error, and its root-mean-square error in a change, were: density 1% low and 5% (45 cases); Young's modulus 18% low and 21% (29 cases); index 1% high and 3% (34 cases); dielectric constant κ 3% low and 37% (76 cases); Tauc gap 13% low and 23% (31 cases, and 1 with no value). Over amorphous materials of all sorts, they were 1% high and 2% for 50 bond lengths, and 1% high and 13% for 53 coordination numbers. No formation energy or thermal conductivity was compared.", "properties": {"density": {"bar": "met", "least_change_taken_as_resolved": "12%"}, "Young's modulus": {"bar": "missed, with an error in a change of 21% (23% among films), against a bar of 11% and 64% for predicting no change", "least_change_taken_as_resolved": "26%"}, "refractive index": {"bar": "missed, with an error in a change of 4.1% among films, against a bar of 3.5% and 19% for predicting no change", "least_change_taken_as_resolved": "7%"}, "dielectric constant κ": {"bar": "missed, with an error in a change of 37% (45% among films), against a bar of 15% and 90% for predicting no change", "least_change_taken_as_resolved": "57%"}, "Tauc gap": {"bar": "missed, with an error in a change of 23%, against a bar of 9% and 39% for predicting no change", "least_change_taken_as_resolved": "26%"}, "mean bond length": {"bar": "missed, with an error in a change of 2.7% among films, against a bar of 2% and 22% for predicting no change", "least_change_taken_as_resolved": "4%"}, "mean coordination number": {"bar": "missed, with an error in a change of 13% (15% among films), against a bar of 10% and 69% for predicting no change", "least_change_taken_as_resolved": "17%"}}}, "atoms_in_the_cell": {"O": 68, "Ta": 8, "Ti": 24}, "density_g_per_cm3": 5.15, "youngs_modulus_gpa": 85.381, "mean_coordination": 5.594, "mean_bond_length_angstrom": 1.947, "formation_energy_ev_per_atom": -3.192, "bulk_modulus_gpa": 82.04, "shear_modulus_gpa": 32.182, "failures": [], "structure_from_the_learned_potential": {"cubic_cell_side_angstrom": 10.593, "positions_angstrom": {"O": [[2.848, 3.914, 2.313], [1.346, 8.572, 4.692], [1.295, 9.994, 1.92], [3.888, 5.626, 6.921], [6.59, 3.669, 5.09], [0.164, 4.379, 7.214], [7.385, 0.209, 6.448], [6.832, 2.53, 9.737], [7.987, 5.497, 3.53], [4.762, 6.077, 0.117], [4.624, 1.087, 0.957], [10.033, 9.774, 7.127], [5.422, 1.951, 6.28], [5.629, 4.535, 8.31], [5.752, 10.024, 9.003], [5.594, 5.284, 2.531], [8.129, 1.744, 4.063], [7.762, 3.198, 7.324], [10.525, 10.591, 10.51], [9.324, 5.91, 5.444], [3.046, 8.377, 7.027], [2.076, 5.704, 4.528], [8.98, 1.983, 1.403], [5.436, 8.937, 5.907], [0.867, 2.278, 1.317], [2.345, 0.87, 10.428], [6.48, 10.129, 3.224], [0.33, 0.727, 3.7], [1.997, 2.562, 5.393], [9.526, 2.008, 6.063], [9.988, 6.427, 9.721], [3.563, 3.126, 7.242], [1.359, 9.562, 8.65], [3.977, 0.219, 4.793], [5.531, 1.859, 3.35], [3.323, 9.127, 3.104], [0.473, 6.697, 2.769], [6.92, 3.256, 2.036], [1.455, 7.849, 0.369], [6.161, 6.175, 5.787], [5.036, 7.507, 8.258], [9.425, 3.091, 9.783], [3.954, 7.398, 4.575], [6.229, 7.725, 3.478], [8.686, 7.964, 3.661], [3.247, 6.609, 2.038], [3.62, 0.356, 7.818], [0.831, 1.744, 8.034], [8.785, 10.294, 2.361], [0.994, 4.982, 0.631], [1.813, 0.106, 5.882], [2.677, 5.792, 9.385], [8.205, 5.767, 8.162], [7.948, 8.378, 8.965], [0.272, 3.966, 3.923], [3.631, 9.298, 10.163], [0.433, 7.264, 7.08], [4.095, 3.956, 4.708], [7.112, 0.363, 0.653], [7.534, 5.075, 10.455], [7.13, 6.923, 1.235], [5.632, 8.74, 1.236], [8.078, 8.082, 6.265], [2.771, 1.431, 2.922], [8.672, 0.5, 8.747], [9.382, 4.851, 1.752], [3.523, 3.542, 0.004], [9.17, 7.979, 0.935]], "Ta": [[7.21, 1.283, 2.534], [7.691, 8.647, 2.309], [2.887, 5.225, 0.611], [7.552, 1.98, 5.902], [2.117, 10.505, 3.855], [1.265, 8.891, 6.69], [2.985, 2.042, 1.104], [3.541, 1.402, 6.344]], "Ti": [[10.397, 0.598, 2.007], [5.4, 10.222, 0.187], [8.181, 9.437, 7.421], [4.177, 9.285, 8.444], [0.088, 6.875, 0.835], [5.176, 6.935, 1.749], [4.366, 5.895, 8.752], [0.448, 2.708, 6.546], [10.233, 3.492, 0.738], [8.208, 1.569, 10.165], [4.979, 9.224, 4.192], [7.347, 4.103, 8.833], [8.261, 6.912, 9.937], [9.928, 5.449, 3.635], [5.588, 3.636, 3.604], [10.554, 0.293, 8.654], [4.949, 3.98, 6.49], [9.826, 5.89, 7.253], [2.278, 7.268, 3.641], [7.425, 5.004, 1.757], [1.684, 9.711, 0.034], [4.696, 7.209, 6.227], [7.624, 6.883, 4.926], [2.212, 3.954, 4.052]]}}, "structure_relaxed_by_dft": {"cubic_cell_side_angstrom": 10.591, "positions_angstrom": {"O": [[2.894, 3.916, 2.323], [1.352, 8.572, 4.687], [1.31, 10.009, 1.917], [3.882, 5.623, 6.917], [6.576, 3.663, 5.059], [0.138, 4.388, 7.22], [7.394, 0.185, 6.413], [6.837, 2.547, 9.742], [7.994, 5.507, 3.529], [4.741, 6.102, 0.127], [4.612, 1.057, 0.97], [10.022, 9.766, 7.122], [5.417, 1.932, 6.263], [5.619, 4.537, 8.305], [5.788, 10.023, 8.977], [5.596, 5.281, 2.519], [8.13, 1.729, 4.06], [7.718, 3.208, 7.309], [10.515, 0.006, 10.501], [9.341, 5.897, 5.424], [3.041, 8.388, 7.028], [2.045, 5.687, 4.53], [8.987, 1.987, 1.403], [5.447, 8.922, 5.916], [0.885, 2.275, 1.32], [2.353, 0.869, 10.418], [6.484, 10.124, 3.23], [0.33, 0.728, 3.7], [1.964, 2.586, 5.424], [9.509, 2.006, 6.094], [9.977, 6.418, 9.742], [3.571, 3.119, 7.262], [1.341, 9.574, 8.644], [3.976, 0.211, 4.794], [5.512, 1.858, 3.327], [3.347, 9.125, 3.088], [0.466, 6.704, 2.763], [6.938, 3.251, 2.046], [1.468, 7.866, 0.362], [6.156, 6.157, 5.768], [5.044, 7.492, 8.247], [9.439, 3.098, 9.783], [3.929, 7.396, 4.594], [6.211, 7.714, 3.474], [8.682, 8.0, 3.702], [3.255, 6.605, 2.062], [3.615, 0.352, 7.816], [0.853, 1.742, 8.057], [8.782, 10.3, 2.344], [1.008, 4.985, 0.662], [1.812, 0.114, 5.871], [2.665, 5.751, 9.385], [8.201, 5.77, 8.171], [7.96, 8.382, 8.985], [0.277, 3.94, 3.843], [3.648, 9.3, 10.121], [0.44, 7.259, 7.087], [4.078, 3.94, 4.733], [7.099, 0.386, 0.653], [7.5, 5.081, 10.455], [7.142, 6.923, 1.255], [5.648, 8.746, 1.232], [8.093, 8.022, 6.306], [2.775, 1.458, 2.954], [8.652, 0.511, 8.737], [9.372, 4.868, 1.731], [3.55, 3.529, 0.019], [9.183, 7.993, 0.961]], "Ta": [[7.206, 1.287, 2.52], [7.704, 8.644, 2.316], [2.91, 5.217, 0.626], [7.538, 1.967, 5.885], [2.118, 10.498, 3.84], [1.258, 8.891, 6.68], [2.983, 2.04, 1.118], [3.516, 1.403, 6.347]], "Ti": [[10.399, 0.607, 1.999], [5.396, 10.216, 0.169], [8.169, 9.423, 7.41], [4.222, 9.28, 8.408], [0.097, 6.887, 0.828], [5.166, 6.959, 1.766], [4.345, 5.886, 8.741], [0.435, 2.709, 6.589], [10.242, 3.502, 0.747], [8.214, 1.576, 10.161], [4.981, 9.239, 4.197], [7.34, 4.113, 8.821], [8.245, 6.914, 9.954], [9.94, 5.442, 3.622], [5.546, 3.633, 3.584], [10.536, 0.297, 8.649], [4.961, 3.959, 6.493], [9.808, 5.907, 7.24], [2.28, 7.258, 3.651], [7.418, 5.001, 1.755], [1.698, 9.722, 0.003], [4.706, 7.189, 6.225], [7.627, 6.869, 4.909], [2.199, 3.937, 4.058]]}}, "run_times": ["melt and quench on the learned potential PET-MAD-S 1.6 (with VASP's single points, to correct its pressure), 6 runs (100 atoms): 5,771 to 8,855 s each on 4 vCPUs (AMD EPYC).", "r²SCAN+rVV10 relaxation in VASP, 6 runs (100 atoms): 538 to 2,302 s each on 16 vCPUs (AMD EPYC, Intel Xeon).", "r²SCAN response to a field in VASP, 4 runs (100 atoms): 1,622 to 2,335 s each on 16 vCPUs (AMD EPYC).", "r²SCAN+rVV10 force constants in VASP, 4 runs (100 atoms): 566 to 874 s each on 16 vCPUs (AMD EPYC, Intel Xeon).", "r²SCAN+rVV10 elastic constants in VASP, 6 runs (100 atoms): 1,072 to 2,740 s each on 16 vCPUs (AMD EPYC, Intel Xeon).", "HSE06 levels in VASP, 4 runs (100 atoms): 188 to 280 s each on 16 vCPUs (AMD EPYC, Intel Xeon).", "r²SCAN optical spectrum in VASP, 4 runs (100 atoms): 549 to 1,086 s each on 16 vCPUs (AMD EPYC)."]}